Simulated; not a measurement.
{"formula": "Sr2Cu7Al12", "space_group": "P-3", "property": "orbital make-up of the electronic states", "method": {"name": "r²SCAN, with Löwdin's projections of the states", "program": "our DFT code", "known_error": "In our tests on 61 crystals, our DFT code and VASP agreed within 0.05 eV on a centre and 1 point on a share nine times in ten, but another choice of orbitals often changes a share by 10 to 60% of itself, and typically moves a centre by 0.1 eV, or by 0.3 for an early metal's d and 0.7 for a metal's p."}, "notes": ["Our DFT code projects the states on free atoms' orbitals, made orthogonal by Löwdin's method, and our own script averages over energy, so counts and shares are approximate.", "A shell's centre is the mean energy of the middle 80% of its filled states, over all its element's atoms, and its marks are the means around their 10% and 90% points. Its count includes its share of the bonds, so a formally empty shell has one too.", "Energies are from the Fermi level, and states are counted down to −12 eV, or −17 for Al 3p. A shell may have gaps between its marks, so its centre is a mean and needn't be a level. Weight in a distant band can pull a mark far out, and the centre too.", "Densities of states are of both spins, and are converged to about 5%, except beside narrow peaks and in dips. Those at the Fermi level are averaged over about 0.1 eV, so beside a steep edge they take in its tail.", "The rest of the states lies in shells that aren't named, such as most elements' outer s, or in no orbital, as between the atoms. Most metals' empty p shells aren't projected on, so their neighbours' counts and shares take in part of that weight.", "The empty d shell of Sr is projected on for the shares, and not for the counts.", "The d shell of Sr is wide enough to take in part of the neighbours' states, so its weight at the Fermi level can be too high."], "values": {"filled_shells": {"Cu 3d": {"electrons_per_atom": 9.7, "centre_eV": -3.87, "lower_mark_eV": -4.6, "upper_mark_eV": -3.0}, "Al 3p": {"electrons_per_atom": 2.4, "centre_eV": -3.44, "lower_mark_eV": -7.5, "upper_mark_eV": -0.6}}, "states_at_the_fermi_level_per_eV_per_atom": 0.3, "mean_states_per_eV_per_atom_in_ranges_from_the_fermi_level": {"−1.5 to 0 eV": 0.38, "−0.3 to 0 eV": 0.34, "0 to 0.3 eV": 0.3, "0 to 1.5 eV": 0.28}, "shares_at_the_fermi_level_percent": {"Al 3p": 58, "Sr 4d": 10, "Cu 3d": 8, "the rest": 24}, "states_at_the_fermi_level_per_eV_per_atom_of_its_element": {"Sr 4d": 0.33, "Cu 3d": 0.07, "Al 3p": 0.3}}, "structure": {"cell": {"a": 10.09, "c": 3.992}, "sites": [["Sr", "2d", "1/3", "2/3", 0.244], ["Cu", "1a", 0, 0, 0], ["Cu", "6g", 0.1124, 0.4028, 0.7438], ["Al", "6g", 0.0497, 0.6191, 0.7487], ["Al", "6g", 0.1182, 0.8538, 0.2418]], "relaxed_in": "r²SCAN", "starting_structure": "a calculated one from the Alexandria database"}, "ground_state": {"method": "r²SCAN", "program": "our DFT code", "energy_above_hull_meV_per_atom": 88, "magnetic_order": "none"}, "notes_on_the_results": {"notes": ["Within 1.5 eV of the Fermi level the density of states, per eV and atom and averaged over about 0.1 eV, is highest (0.46) at −1.25 eV. Within 1.5 eV of the Fermi level it is lowest (0.22) at +0.95 eV."]}, "run_times": {"this_property": ["Our DFT code, r²SCAN single point with density of states, 2 runs (21 atoms, 144 k-points, 1,088-point k-mesh for the density of states): 41 to 86 s each on 16 vCPUs.", "Of these, the runs added for the analysis of the shells (methods run: r²SCAN) used 11 vCPU-minutes.", "Of these, the runs added for the analysis of the Fermi level (methods run: r²SCAN) used 23 vCPU-minutes.", "A calculation may also rest on runs that weren't added for it."]}}